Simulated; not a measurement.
{"formula": "Rb3Pm2ErO6", "space_group": "C2/m", "property": "electric field gradients and quadrupole couplings", "method": {"name": "r²SCAN", "program": "our DFT code", "known_error": "In our tests on 74 crystals, 83 quadrupole couplings of various elements lay typically 10% from the measured ones, and within 25% four times in five, though small ones can be far off."}, "notes": ["The gradients are for atoms at rest. Vzz is the tensor's principal value of largest size. A coupling is the size of eQVzz/h, for the isotope's tabulated quadrupole moment Q (Stone, IAEA, INDC(NDS)-0833, 2021). A site's number counts its element's sites in the structure's order.", "Any hyperfine field from the 4f moments of Pm and Er is left out.", "The remaining notes are on the crystal's structure and ground state.", "Pm and Er are calculated as trivalent, with their 4f electrons held in the core, so those moments and levels are left out. Their PAW files are pslibrary's, regenerated with an added f projector that was set by agreement with VASP.", "The gap in r²SCAN is usually too narrow, but the 4f levels that are left out, above all Pr's and Tb's, can really lie inside a wide gap, and make the real one narrower still."], "values": {"sites": {"Rb1": {"Vzz_1e21_V_per_m2": -11.7, "asymmetry": 0.02, "Vzz_axis": "at 40° to its shortest bond (to O)", "isotope": "87Rb", "quadrupole_coupling_size_MHz": 37.7, "highest_NQR_line_MHz": 18.8}, "Rb2": {"Vzz_1e21_V_per_m2": -11.5, "asymmetry": 0.02, "Vzz_axis": "at 46° to its shortest bond (to O)", "isotope": "87Rb", "quadrupole_coupling_size_MHz": 37.1, "highest_NQR_line_MHz": 18.5}, "Pm": {"Vzz_1e21_V_per_m2": null}, "Er": {"Vzz_1e21_V_per_m2": null}, "O1": {"Vzz_1e21_V_per_m2": 0.52, "asymmetry": 0.47, "isotope": "17O", "quadrupole_coupling_size_MHz": 0.321, "highest_NQR_line_MHz": 0.092}, "O2": {"Vzz_1e21_V_per_m2": 0.54, "asymmetry": 0.47, "isotope": "17O", "quadrupole_coupling_size_MHz": 0.333, "highest_NQR_line_MHz": 0.096}}}, "structure": {"cell": {"a": 6.155, "b": 10.66, "c": 6.846, "beta": 107.43}, "sites": [["Rb", "2a", 0, 0, 0], ["Rb", "4g", 0, 0.3345, 0], ["Pm", "4h", 0, 0.1667, 0.5], ["Er", "2d", 0, 0.5, 0.5], ["O", "4i", 0.238, 0, 0.6787], ["O", "8j", 0.2203, 0.3392, 0.6786]], "relaxed_in": "r²SCAN", "starting_structure": "a calculated one from the Alexandria database"}, "ground_state": {"method": "r²SCAN", "program": "our DFT code", "energy_above_hull_meV_per_atom": 6, "magnetic_order_without_4f_moments": "none"}, "notes_on_the_results": {"notes": ["In 10²¹ V/m², Vzz comes out as +18.9 (asymmetry 0.00) at Pm and +15.0 (asymmetry 0.00) at Er. That isn't given as a value, since the 4f electrons are frozen as a round shell, which leaves out their own gradient."]}, "run_times": {"this_property": ["Our DFT code, r²SCAN single point with electric field gradients (12 atoms, 180 k-points): 9 s on 4 vCPUs (AMD EPYC)."]}}